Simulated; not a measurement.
{"formula": "YHfF7", "space_group": "P2_1", "property": "refractive index and optical absorption", "method": {"name": "r²SCAN by independent particles, moved to HSE06's gap, without excitons, local fields, phonons or spin–orbit coupling", "program": "dft", "known_error": "In our tests on 54 crystals with direct gaps over 1.2 eV, it missed the refractive index measured below the gap by 3% on average, while Abbe numbers were about a quarter too high, and absorption near the edge was often only half the measured."}, "notes": ["The onsets rest on HSE06's gap, which is too narrow in such halides, and leave out excitons, which lower a real edge and so take back part of that error. In our tests on five, that gap lay from 1.5 eV under the measured edge of absorption to 0.3 above it.", "The remaining notes are on the crystal's structure and ground state.", "The gap of a halide in r²SCAN is typically 25 to 35% too narrow, by our tests."], "structure": {"cell": {"a": 6.021, "b": 5.748, "c": 8.196, "beta": 103.04}, "sites": [["Y", "2a", 0.153, 0, 0.1872], ["Hf", "2a", 0.3154, 0.9922, 0.7256], ["F", "2a", 0.04, 0.2955, 0.0186], ["F", "2a", 0.0686, 0.2299, 0.7086], ["F", "2a", 0.0999, 0.7222, 0.7089], ["F", "2a", 0.2662, -0.0019, 0.4767], ["F", "2a", 0.3629, 0.9898, 0.9748], ["F", "2a", 0.4395, 0.2535, 0.2655], ["F", "2a", 0.4337, 0.729, 0.2546]], "relaxed_in": "r²SCAN", "starting_structure": "a calculated one from the Materials Project"}, "values": {"refractive_index_at_long_wavelengths": 1.47, "electronic_permittivity": 2.15, "refractive_index_at_589_nm": 1.47, "refractive_index_at_589_nm_by_polarisation": {"at 6° from a": 1.47, "along b": 1.47, "nearly perpendicular to the ab plane": 1.48}, "birefringence_at_long_wavelengths": 0.013, "birefringence_at_589_nm": 0.014, "abbe_number": 92, "onset_of_direct_absorption_at_1_per_μm_eV": 9.54, "onset_above_band_gap_eV": 0.36, "onset_of_direct_absorption_at_10_per_μm_eV": 9.67, "direct_absorption_at_589_nm_per_μm": 0, "efficiency_of_an_ideal_solar_cell_0.5_μm_thick_by_direct_absorption_percent": 0.0}, "ground_state": {"method": "r²SCAN", "program": "dft", "energy_above_hull_meV_per_atom": 14, "magnetic_order": "none"}, "notes_on_the_results": {"notes": ["Every transition is moved up by 1.59 eV, which makes the least direct gap 9.19 eV, as in HSE06. That is also its band gap, to within 0.02 eV.", "The transition across r²SCAN's least direct gap, at Γ, is forbidden or nearly so: its Kane energy 2|p|²/m is under 0.01 eV. The first transition at that point whose mean Kane energy is 1 eV or more lies 1.14 eV higher.", "Direct absorption that is under 1 per μm, but can still matter in a thick piece, begins at the least direct gap of 9.19 eV.", "Some polarisation reaches 1 per μm at 9.52 eV, and at 9.75 eV all of them do, a spread of 0.23 eV. The first polarisation lies at 27° from c and the last at 40° from a, 90° apart.", "Up to 16 eV, the mean ε₂, smoothed, has peaks of 0.42 at 9.8 eV, 3.5 at 10.7 eV and 2.7 at 13.1 eV."]}, "run_times": {"this_property": ["HSE06 single point with band energies (18 atoms, 18 k-points, bands at 7 k-points): 18 s on 16 vCPUs (AMD EPYC).", "r²SCAN single point with independent-particle optics, 2 runs (18 atoms, 60 k-points): 49 s (1 k-point for the optics, 67 empty bands) and 9.3 min (91 empty bands) on 4 vCPUs (AMD EPYC).", "Together these used 45 vCPU-minutes."]}}